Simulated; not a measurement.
{"formula": "InAl3P4", "space_group": "P-43m", "property": "Seebeck coefficient against doping and temperature", "of": {"carriers": "electrons"}, "method": {"name": "Boltzmann equation at a constant relaxation time, on r²SCAN's bands with spin–orbit coupling", "program": "The DFT code and BoltzTraP2 26.3.1"}, "notes": ["BoltzTraP2 interpolated the bands from 167 k-points that symmetry leaves distinct, and misses further points near the edges by about 1 meV.", "Each mass is that of one parabolic band with as many electrons and the same conductivity or Seebeck coefficient.", "While one sign of carrier conducts, the coefficient depends on how the relaxation time changes with energy, and not on its length. The second set of values has scattering in proportion to the density of states, which in doped crystals missed measurements by more, nearly always falling short, and sometimes had the wrong sign.", "The highest power factor is sought among the dopings of 10¹⁷ to 10²¹ per cm³ that give the coefficient the carriers' own sign, and leave the Fermi level within 0.5 eV of the gap.", "Doping only moves the Fermi level in the static crystal's bands, which is crude at 10²¹ per cm³. Phonon drag and polarons are left out, and whether the crystal can be so doped or so heated isn't calculated.", "The remaining notes are on the crystal's structure and ground state.", "The gap in r²SCAN is typically 20 to 30% too narrow, by our tests."], "caution": "Some of these results are doubtful; see the notes after them.", "structure": {"cell": {"a": 5.58}, "sites": [["In", "1a", 0, 0, 0], ["Al", "3c", 0, 0.5, 0.5], ["P", "4e", 0.261, 0.261, 0.261]], "relaxed_in": "r²SCAN", "starting_structure": "an ordered model of a disordered alloy, made by putting other elements into a structure from the Materials Project or the Crystallography Open Database and relaxing it with the learned potential PET-OMat"}, "values": {"net_doping_per_cm3": [1e+18, 1e+19, 1e+20, 1e+21], "seebeck_coefficient_microvolt_per_K": {"300 K": [-510, -313, -134, -39], "600 K": [-602, -405, -215, -75], "900 K": [-660, -462, -269, -108]}, "seebeck_coefficient_with_scattering_by_density_of_states_microvolt_per_K": {"300 K": [-452, -261, -96, -22], "600 K": [-547, -351, -166, -45], "900 K": [-602, -405, -214, -67]}, "conductivity_over_relaxation_time_1e18_per_ohm_m_s": {"300 K": [0.058, 0.58, 5.8, 56], "600 K": [0.058, 0.58, 5.7, 56], "900 K": [0.057, 0.57, 5.7, 55]}, "fermi_level_above_the_conduction_band_bottom_eV": {"300 K": [-0.08, -0.02, 0.07, 0.31], "600 K": [-0.22, -0.1, 0.04, 0.3], "900 K": [-0.39, -0.21, -0.02, 0.28]}, "conductivity_mass_in_electron_masses": {"300 K": [0.49, 0.49, 0.48, 0.5], "600 K": [0.49, 0.49, 0.49, 0.51], "900 K": [0.49, 0.5, 0.5, 0.51]}, "seebeck_mass_in_electron_masses": {"300 K": [1.1, 1.1, 1.1, 1.3], "600 K": [1.2, 1.2, 1.2, 1.3], "900 K": [1.2, 1.2, 1.2, 1.3]}, "highest_power_factor_over_relaxation_time_1e10_W_per_m_K2_s": {"300 K": 11, "600 K": 33, "900 K": 65}, "doping_at_that_power_factor_per_cm3": {"300 K": 1e+20, "600 K": 5e+20, "900 K": 9e+20}, "seebeck_coefficient_at_that_power_factor_microvolt_per_K": {"300 K": -122, "600 K": -108, "900 K": -113}, "gap_of_these_bands_eV": 2.02}, "ground_state": {"method": "r²SCAN", "program": "dft", "energy_above_hull_meV_per_atom": 12, "magnetic_order": "none"}, "notes_on_the_results": {"notes": ["The bands have a gap of 2.02 eV, against a gap of 2.05 eV without spin–orbit coupling.", "Within 0.3 eV of their bottom, the conduction bands have minima at Γ (one valley, shared by 3 bands) and at Γ (one valley, 0.14 eV higher)."], "on_the_method": {"known_error": "In our only tests with gaps over 1 eV in r²SCAN, on three oxides and TiCoSb, whose gaps reach 2.2 eV, it fell short of all 14 measured coefficients, typically by a third."}}, "run_times": {"this_property": ["r²SCAN+SOC single point with band energies (8 atoms, 54 k-points, bands at 19 k-points): 15 s on 4 vCPUs (AMD EPYC).", "r²SCAN+SOC single point with band energies, 2 runs (8 atoms, 54 k-points): 11 s (bands at 77 k-points) and 17 s (bands at 99 k-points) on 16 vCPUs (AMD EPYC).", "BoltzTraP2, band interpolation and Boltzmann transport (8 atoms, 30 bands, 167 irreducible k-points): 7 s on 4 vCPUs (Intel Xeon).", "BoltzTraP2, band interpolation and search for valleys (8 atoms, 30 bands, 167 irreducible k-points): 3 s on 4 vCPUs (Intel Xeon).", "Together these used 9.1 vCPU-minutes."]}}